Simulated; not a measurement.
{"formula": "Rh2MnGe", "space_group": "Fm-3m", "property": "optical response and colour of a metal", "method": {"name": "r²SCAN", "program": "dft", "known_error": "In our tests on 21 metals, its reflectance near 633 nm missed the measured one by 4 percentage points in the median, but by 19 to 28 in copper, TiN and AuAl₂, and in an earlier test by 38 in VN."}, "notes": ["The spectrum is that of independent particles, without local fields or spin–orbit coupling. The free electrons' damping isn't calculated, but taken as 0.1 eV. The transitions between bands are smeared by 0.1 eV, and their lifetimes, which would smooth peaks and dips, are left out.", "A reflectance is a flat surface's at normal incidence, and the colour is that of its mirror reflection in daylight. They and ε are means over polarisations. The film is free-standing and has that mean ε, and the sunlight is AM1.5G. The sphere is far smaller than the wavelength, and a value for a range is a mean over photon energy. The dip is the lowest clear local minimum from 390 to 750 nm, and its place is only rough.", "These are the figures of the magnetic order that is given, and can change much with that order. The plasma energy and colour can be far off if the moments are false.", "The lowest plasmon is taken as the first energy at which ε₁ rises through zero with an ε₂ under 2, or under 5 if that zero is sharp. The strongest peak of energy loss can lie far higher. Over 8 eV ε₁ often grazes zero, so the plasmon can be many eV wide, and another zero could have counted. Its energy hasn't been tested against measurement.", "The remaining notes are on the crystal's structure and ground state.", "r²SCAN can give a metal moments that are too large, or that the real one lacks, and can choose the wrong order."], "structure": {"cell": {"a": 6.036}, "sites": [["Rh", "8c", 0.25, 0.25, 0.25], ["Mn", "4a", 0, 0, 0], ["Ge", "4b", 0.5, 0.5, 0.5]], "relaxed_in": "r²SCAN", "starting_structure": "a calculated one from the Alexandria database"}, "values": {"unscreened_plasma_energy_of_free_electrons_eV": 4.72, "lowest_plasmon_eV": 19.18, "interband_onset_eV": null, "reflectance_percent": {"450 nm": 43, "550 nm": 45, "633 nm": 46, "650 nm": 47}, "permittivity_at_633_nm": {"ε1": 5.4, "ε2": 17}, "dip_in_reflectance": {"wavelength_nm": 400, "reflectance_percent": 36}, "interband_ε2": {"0.5 eV": 19, "0.75 eV": 20, "1 eV": 17, "1.25 eV": 16, "1.5 eV": 17, "2 eV": 16, "3 eV": 11, "5 eV": 9.6}, "colour_CIELAB": {"L*": 73, "a*": 0, "b*": 3, "C*": 3}, "sunlight_absorbed_by_an_opaque_piece_percent": 50, "daylight_through_a_10_nm_film_percent": 28, "absorption_of_a_small_sphere_in_water_um2_per_um3": {"400 to 700 nm": 14, "700 to 1350 nm": 7.0}, "mean_interband_ε2_from_800_to_2500_nm": 18}, "ground_state": {"method": "r²SCAN", "program": "dft", "energy_above_hull_meV_per_atom": 0, "magnetic_order": "ferromagnetic"}, "notes_on_the_results": {"notes": ["The mean ε₁ first rises through zero at 1.13 eV, but with an ε₂ of 17 that is too damped to count as a plasmon. The lowest zero that is sharp, or has little loss, is the plasmon at 19.18 eV.", "Up to 8 eV, the mean ε₂ of the transitions between bands has a local peak of 17 at 3.8 eV. It is already over 1 at 0.3 eV, the lowest energy that is looked at, so no onset is given. A clear window, in which it stays under 1 just above the plasmon, is looked for only where the plasmon lies under 5 eV.", "Between 0.5 and 5 eV, a small sphere of it in water absorbs with its most prominent peak at 3.00 eV, where its cross-section for each volume is 20 μm² per μm³ and ε is 3.8 + 11i. By 5 eV that cross-section has risen further, to 52. The sphere's plasmon needs ε₁ near −3.5 and a small ε₂.", "The remaining notes are on the crystal's structure and ground state.", "The crystal's relaxation began in space group I4/mmm with 4 atoms in the primitive cell, and ended within 0.03 Å of the higher symmetry of space group Fm-3m."]}, "run_times": {"this_property": ["r²SCAN single point with independent-particle optics (4 atoms, 16×16×16 k-mesh, 69 bands, k·p interpolation between the k-points, spin-polarised): 71 s on 4 vCPUs (AMD EPYC)."]}}